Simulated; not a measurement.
{"formula": "Mn3Fe(PO4)6", "space_group": "R3", "property": "electric field gradients and quadrupole couplings", "method": {"name": "r²SCAN+U (U = 1.7 eV on Mn and 2.5 eV on Fe)", "program": "dft", "known_error": "In our tests on 74 crystals, none a known magnet or with a U, 83 quadrupole couplings lay typically 10% from the measured ones, but small ones can be far off, and in four salts with nearly degenerate d orbitals Fe's Mössbauer splittings were mostly 1.6 to 3 times too large."}, "notes": ["The gradients are for atoms at rest. Vzz is the tensor's principal value of largest size. A coupling is the size of eQVzz/h, for the isotope's tabulated quadrupole moment Q (Stone, IAEA, INDC(NDS)-0833, 2021). A site's number counts its element's sites in the structure's order.", "The gradients are those of the magnetic state, whose order, uneven filling of the orbitals or slight distortion can give a site a gradient or an asymmetry that the structure's symmetry forbids. Where it makes a site's atoms differ, the largest is given. An NQR line leaves out the hyperfine field of that order, which would split it.", "The remaining notes are on the crystal's structure and ground state.", "r²SCAN+U can choose the wrong magnetic order, or give one to a crystal that really has none."], "caution": "Some of these results are doubtful; see the notes after them.", "values": {"sites": {"Mn1": {"Vzz_1e21_V_per_m2": -0.27, "asymmetry": 0.0, "Vzz_axis": "along c", "isotope": "55Mn", "quadrupole_coupling_size_MHz": 2.14, "highest_NQR_line_MHz": 0.643}, "Mn2": {"Vzz_1e21_V_per_m2": 0.07, "asymmetry": 0.0, "Vzz_axis": "along c", "isotope": "55Mn", "quadrupole_coupling_size_MHz": 0.545, "highest_NQR_line_MHz": 0.163}, "Mn3": {"Vzz_1e21_V_per_m2": 0.05, "asymmetry": 0.0, "Vzz_axis": "along c", "isotope": "55Mn", "quadrupole_coupling_size_MHz": 0.384, "highest_NQR_line_MHz": 0.115}, "Fe": {"Vzz_1e21_V_per_m2": 0.1, "asymmetry": 0.0}, "P1": {"Vzz_1e21_V_per_m2": -1.14, "asymmetry": 0.15}, "P2": {"Vzz_1e21_V_per_m2": 1.31, "asymmetry": 0.42}, "O1": {"Vzz_1e21_V_per_m2": 11.0, "asymmetry": 0.0, "isotope": "17O", "quadrupole_coupling_size_MHz": 6.81, "highest_NQR_line_MHz": 2.04}, "O2": {"Vzz_1e21_V_per_m2": 11.4, "asymmetry": 0.11, "isotope": "17O", "quadrupole_coupling_size_MHz": 7.06, "highest_NQR_line_MHz": 2.11}, "O3": {"Vzz_1e21_V_per_m2": 10.5, "asymmetry": 0.45, "isotope": "17O", "quadrupole_coupling_size_MHz": 6.52, "highest_NQR_line_MHz": 1.88}, "O4": {"Vzz_1e21_V_per_m2": 10.5, "asymmetry": 0.43, "isotope": "17O", "quadrupole_coupling_size_MHz": 6.52, "highest_NQR_line_MHz": 1.89}, "O5": {"Vzz_1e21_V_per_m2": 10.2, "asymmetry": 0.66, "isotope": "17O", "quadrupole_coupling_size_MHz": 6.3, "highest_NQR_line_MHz": 1.76}, "O6": {"Vzz_1e21_V_per_m2": 9.4, "asymmetry": 0.03, "isotope": "17O", "quadrupole_coupling_size_MHz": 5.82, "highest_NQR_line_MHz": 1.75}, "O7": {"Vzz_1e21_V_per_m2": 10.5, "asymmetry": 0.91, "isotope": "17O", "quadrupole_coupling_size_MHz": 6.47, "highest_NQR_line_MHz": 1.74}, "O8": {"Vzz_1e21_V_per_m2": 10.5, "asymmetry": 0.3, "isotope": "17O", "quadrupole_coupling_size_MHz": 6.52, "highest_NQR_line_MHz": 1.92}}}, "structure": {"cell": {"a": 8.092, "c": 21.516}, "sites": [["Mn", "3a", 0, 0, 0], ["Mn", "3a", 0, 0, 0.2114], ["Mn", "3a", 0, 0, 0.4919], ["Fe", "3a", 0, 0, 0.7055], ["P", "9b", 0.0016, 0.7171, 0.6018], ["P", "9b", 0.0029, 0.2842, 0.1015], ["O", "9b", -0.0018, 0.1915, 0.1641], ["O", "9b", 0.0081, 0.8114, 0.54], ["O", "9b", 0.0297, 0.1969, 0.4393], ["O", "9b", 0.0881, 0.2166, 0.0501], ["O", "9b", 0.0941, 0.226, 0.7555], ["O", "9b", 0.1658, 0.6973, 0.9311], ["O", "9b", 0.2012, 0.7562, 0.3203], ["O", "9b", 0.2031, 0.7588, 0.6165]], "relaxed_in": "r²SCAN+U (U = 1.7 eV on Mn and 2.5 eV on Fe)", "starting_structure": "a calculated one from the Alexandria database"}, "ground_state": {"method": "r²SCAN+U", "program": "dft", "energy_above_hull_meV_per_atom": 103, "magnetic_order": "ferromagnetic", "kind_of_order_is_decided_in_this_method": false}, "notes_on_the_results": {"notes": ["By Löwdin's projections, Mn1's d orbitals hold 4.86 electrons, and dxy + dx²−y² − (dxz + dyz)/2 − dz² is −0.02, with z along the axis of Vzz; Mn2's d orbitals hold 4.86 electrons, and dxy + dx²−y² − (dxz + dyz)/2 − dz² is +0.02, with z along the axis of Vzz; Mn3's d orbitals hold 4.85 electrons, and dxy + dx²−y² − (dxz + dyz)/2 − dz² is +0.02, with z along the axis of Vzz. These counts move charge from anions to cations, so they compare only between sites with like neighbours, and to about 0.03 electron. A positive imbalance makes Vzz more positive, but uneven p orbitals, which aren't counted, often outweigh it.", "At Fe, P1, P2, O1, O2, O3, O4, O5, O6, O7 and O8, a coarser mesh of k-points may change the gradient by up to a quarter, or by 0.04 × 10²¹ V/m² where it is small.", "Where the asymmetry is near 1, Vzz's sign and axis say little.", "The remaining notes are on the crystal's structure and ground state.", "The magnetic order is undecided, since the lowest states are too close to rank with confidence.", "The Mn ions lie on a symmetry axis and, by a rough count from the net moment, may have their d level partly filled. Uniform strains that split it led to no clearly lower state, but no run started from a Jahn–Teller distortion that alternates from ion to ion. So r²SCAN+U could have missed a gap that needs such a distortion, or an order of the orbitals or charges.", "The electrons with a U may settle in several states, and this is the lowest that a search found in this cell.", "The ground state's Fermi level lies less than 0.1 eV below a gap of about 0.4 eV, with 1 hole between them for every 34 atoms.", "The crystal comes out as a metal with its U, which suits insulators: a U favours moments, and an order of charges or orbitals that would open a gap can be missed."]}, "run_times": {"this_property": ["r²SCAN+U single point with electric field gradients, 2 runs (34 atoms, spin-polarised): 73 s (5×5×5 k-mesh) and 2.8 min (320 k-points) on 16 vCPUs (AMD EPYC).", "r²SCAN+U single point (34 atoms, 6×6×6 k-mesh, spin-polarised): 2.5 min on 16 vCPUs (AMD EPYC).", "Together these used 1.7 vCPU-hours."]}}